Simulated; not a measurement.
{"formula": "LaRhZn4", "space_group": "F-43m", "property": "electric field gradients and quadrupole couplings", "method": {"name": "r²SCAN", "program": "dft", "known_error": "In our tests on 74 crystals, 83 quadrupole couplings of various elements lay typically 10% from the measured ones, and within 25% four times in five, though small ones can be far off."}, "notes": ["The gradients are for atoms at rest. Vzz is the tensor's principal value of largest size. A coupling is the size of eQVzz/h, for the isotope's tabulated quadrupole moment Q (Stone, IAEA, INDC(NDS)-0833, 2021).", "The remaining notes are on the crystal's structure and ground state.", "In an intermetallic compound, boride, carbide or silicide of a transition metal, the gap in r²SCAN can be too wide as well as too narrow."], "structure": {"cell": {"a": 7.385}, "sites": [["La", "4a", 0, 0, 0], ["Rh", "4c", 0.25, 0.25, 0.25], ["Zn", "16e", 0.6226, 0.6226, 0.6226]], "relaxed_in": "r²SCAN", "starting_structure": "a calculated one from the Alexandria database"}, "values": {"sites": {"La": {"Vzz_1e21_V_per_m2": 0.0}, "Rh": {"Vzz_1e21_V_per_m2": 0.0}, "Zn": {"Vzz_1e21_V_per_m2": -1.33, "asymmetry": 0.0, "Vzz_axis": "along ⟨111⟩", "isotope": "67Zn", "quadrupole_coupling_size_MHz": 3.93, "highest_NQR_line_MHz": 1.18}}}, "ground_state": {"method": "r²SCAN", "program": "dft", "energy_above_hull_meV_per_atom": 107, "magnetic_order": "none"}, "notes_on_the_results": {"notes": ["Among the atoms of Zn, Vzz lies along 4 different directions."]}, "run_times": {"this_property": ["r²SCAN single point with electric field gradients (6 atoms, 7×7×7 k-mesh): 9 s on 4 vCPUs (Intel Xeon)."]}}